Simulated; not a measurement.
{"formula": "Ag2SnTeS2", "space_group": "Imm2", "property": "pair of antisites", "of": {"defect": "Ag and Sn on each other's sites", "ends_as": "another defect, in which an exchanged atom lies far from the site that it was given", "charge": 0}, "method": {"name": "r²SCAN+rVV10 supercell, relaxed in a fixed cell", "program": "dft", "known_error": "It wasn't checked against measurement; in our tests larger cells changed it by up to 0.52 eV, and may change it by more where the two atoms aren't neighbours or leave their sites."}, "notes": ["Two nearby atoms of unlike elements, from among Ag, Sn and Te, were exchanged in a supercell of 72 atoms that repeats every 12.1 Å, and all atoms were relaxed in the fixed cell.", "This functional tends to spread holes that may really be localised, with a distortion and a deep level, and no starting structure was made to localise a single one.", "Only the neutral defect was calculated, though in a crystal with a gap a charged one may cost less.", "The values leave out spin–orbit coupling.", "The remaining notes are on the crystal's structure and ground state.", "r²SCAN+rVV10 puts Cu's and Ag's filled d levels too high, so such a compound's gap is typically 0.6 to 1.1 eV too narrow, and can close."], "structure": {"cell": {"a": 4.295, "b": 12.346, "c": 6.053}, "sites": [["Ag", "4d", 0, 0.3155, 0], ["Sn", "2a", 0, 0, 0.0825], ["Te", "2b", 0, 0.5, 0.284], ["S", "4d", 0, 0.1661, 0.286]], "relaxed_in": "r²SCAN+rVV10", "starting_structure": "a calculated one, made by putting other elements into a structure from the Materials Project or the Crystallography Open Database and relaxing it with the learned potential PET-OMat"}, "values": {"energy_to_exchange_two_nearby_atoms_eV": 1.68}, "ground_state": {"method": "r²SCAN+rVV10", "program": "dft", "energy_above_hull_meV_per_atom": 67, "magnetic_order": "none"}, "notes_on_the_results": {"notes": ["The cheapest pair is Ag–Sn (3.93 Å), whose exchange takes 1.68 eV.", "The exchanged Sn ends 1.4 Å from the site that it was given, so the energy is that of what the swap turns into, and not of a plain pair of antisites. The distances that shorten by 0.4 Å or more, to under 3.6 Å, are 2 Ag–Sn from 4.05 to 3.04 Å, 1 Ag–Sn from 3.93 to 3.40 Å, 2 Ag–Ag from 4.02 to 3.59 Å, 2 Sn–Te from 4.64 to 3.46 Å, 1 S–Te from 4.12 to 3.56 Å and 1 S–Sn from 4.70 to 3.60 Å. In all, 1 Sn and 1 Ag move by 0.7 to 1.4 Å.", "The crystal's gap in r²SCAN+rVV10 is 0.34 eV, and the swap leaves 2.0 holes in the valence band or near it.", "A learned potential (PET-OMat) gave DFT its first guesses, and found no other low minimum by pushing the atoms around this pair, leaving aside any in which it goes back. Also relaxed: Ag–Sn (4.02 Å) from a pushed guess, 0.19 eV higher; Ag–Sn (4.02 Å) from its first guess, 0.27 eV higher; Ag–Te (2.85 Å), 0.70 eV higher. A further pair was relaxed only with that potential, which puts Sn–Te (2.81 Å) higher, though it can misrank them."]}, "run_times": {"this_property": ["The learned potential PET-OMat, relaxations of a supercell with an antisite pair (72 atoms, 4 defect positions): 58 s on 16 vCPUs (Intel Xeon).", "r²SCAN+rVV10 relaxation in a fixed cell, 5 runs (72 atoms, 8 k-points): from 2.3 min (8 steps) to 5.5 min (11 steps) on 16 vCPUs (Intel Xeon), summing to 18 min.", "r²SCAN+rVV10 single point, 9 runs (72 atoms): from 2.1 min (3×3×3 k-mesh) to 4.7 min (8 k-points, spin-polarised) on 16 vCPUs (Intel Xeon), summing to 29 min.", "r²SCAN+rVV10 single point, 2 runs (6 atoms): 7 s (96 k-points) and 14 s (324 k-points) on 4 vCPUs (Intel Xeon).", "Together these used 13 vCPU-hours.", "Its runs, timed or not, include those on the perfect crystal."]}}